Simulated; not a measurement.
{"formula": "Ag2WO4", "space_group": "Pnnm", "property": "the band gap in LAK, TASK, mTASK or HLE17, semilocal stand-ins for a hybrid", "method": {"name": "a meta-GGA made for gaps, starting from the crystal as relaxed in r²SCAN", "program": "VASP 6.6.1", "settings": {"functional": "LAK"}, "run_in": "LAK", "in_general": "Each meta-GGA is self-consistent on the ground state's structure and magnetic order, without spin–orbit coupling. In our tests against measured gaps, mean errors for s–p semiconductors and wide-gap insulators were: TASK +0.1 and −0.5 eV, mTASK +0.4 and +0.5, LAK −0.2 and −2.4, HLE17 −0.3 and −1.7, and r²SCAN −0.6 and −2.5. All were low for oxides with empty d shells, and TASK averaged −0.7 in oxides and fluorides. VASP gives the levels, and our own scripts find the band edges. Any check in GPAW calls Libxc through a wrapper of our own for LAK and HLE17, and makes some of its PAW files afresh."}, "values": {"band_gap_in_LAK_in_eV": 2.1, "excess_of_the_least_direct_gap_over_the_band_gap_in_LAK_in_eV": 0.01}, "structure": {"cell": {"a": 6.169, "b": 10.136, "c": 12.125}, "sites": [["Ag", "2a", 0, 0, 0], ["Ag", "2c", 0, 0.5, 0], ["Ag", "4e", 0, 0, 0.2818], ["Ag", "8h", 0.0117, 0.2456, 0.1491], ["W", "4f", 0, 0.5, 0.3558], ["W", "4g", 0.4858, 0.7262, 0], ["O", "4g", 0.2961, 0.3896, 0], ["O", "4g", 0.3391, 0.916, 0], ["O", "8h", 0.1655, 0.6535, 0.3896], ["O", "8h", 0.1823, 0.1748, 0.3867], ["O", "8h", 0.1857, 0.4228, 0.2637]], "relaxed_in": "r²SCAN", "starting_structure": "a calculated one from the Materials Project"}, "notes_on_the_results": {"notes": ["Band gap in LAK, by VASP, on the structure that r²SCAN gave: 2.10 eV, indirect, from a point near k = (0.03, 0.29, 0.06) to the zone-boundary point k = (0, 0.5, 0). At their nearest, the two edges' k-points lie 0.14 Å⁻¹ apart. The least direct gap is 2.11 eV, at a point near k = (0, 0.39, 0). Here k is in the reciprocal axes of the conventional cell.", "Band gap in r²SCAN itself, by our DFT code in the ground state: 1.87 eV, indirect, from a point near k = (0, 0.26, 0) to the zone-boundary point k = (0, 0.5, 0)."]}, "run_times": {"this_calculation": ["VASP, LAK ground state and band-edge search (56 atoms, 12 k-points): 77 min on 16 vCPUs (Intel Xeon)."]}}